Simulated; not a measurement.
{"formula": "MgZnCoF6", "space_group": "P-31c", "property": "surface energy and band edges", "of": {"face": "(1 0 -1 0)", "termination": "ZnF2 (out of ZnCoF4), with CoF2 (out of ZnCoF4) at 1.52 Å and Mg2F4 at 2.98 Å beneath it as cut"}, "method": {"name": "r²SCAN+U (U = 2.3 eV on Co) on a slab, with HSE06 for the band edges that are marked so", "program": "dft", "known_error": "Magnets with a gap are untested, and on ten faces of other crystals ionisation energies were on average 0.8 eV too low in r²SCAN and 0.4 eV off in HSE06, and up to 1.7 and 1.1 too low. No slab in those tests had a U."}, "notes": ["The slab was started in the crystal's magnetic order, and no other was tried at the face.", "The band edges are the crystal's own, and leave out the face's states in the gap.", "The moments are sizes, for each element's outermost atoms, however deep those lie. Each is within a sphere whose radius is about 0.4 of its atom's shortest bond, so a change in that bond at the face changes the value by that alone.", "The cut isn't flat, but goes round some atoms.", "The cut breaks 8.9 Mg–F (2.02 Å) and 8.9 Zn–F (2.03 Å) bonds per nm², for the two new faces together.", "In the slab's middle, the orbitals that have a U started from the crystal's own filling. Near its faces they went on from a thinner slab's, which had started from that too. The free atoms were slightly shaken. The outer ions' other fillings weren't searched, and one may lie lower.", "The slab is bare and stoichiometric. A learned potential (PET-OMat) chose its cut and starting positions, from which r²SCAN+U relaxed it, with its middle held. A reconstruction may have been missed.", "The remaining notes are on the crystal's structure and ground state.", "In our tests on five chlorides and bromides, the gap in r²SCAN with a U was up to 1.5 eV too narrow. We have tested no fluoride, whose gap may be several eV too narrow.", "r²SCAN+U can choose the wrong magnetic order, or give one to a crystal that really has none."], "caution": "Some of these results are doubtful; see the notes after them.", "structure": {"cell": {"a": 5.124, "c": 8.819}, "sites": [["Mg", "2b", 0, 0, 0], ["Zn", "2c", "1/3", "2/3", 0.25], ["Co", "2d", "2/3", "1/3", 0.25], ["F", "12i", -0.0023, 0.3256, 0.6274]], "relaxed_in": "r²SCAN+U (U = 2.3 eV on Co)", "starting_structure": "a calculated one from the Alexandria database", "slab": {"atoms": 90, "thickness_A": 22.2, "surface_cell": {"a": 5.12, "b": 8.82, "gamma": 90.0}}}, "values": {"surface_energy_J_per_m2": 0.88, "ionisation_energy_eV": 6.78, "electron_affinity_eV": 2.68, "ionisation_energy_hse06_eV": 7.25, "electron_affinity_hse06_eV": 1.99, "gap_at_face_eV": 3.15, "filled_surface_states_above_valence_top_eV": 0.54, "empty_surface_states_below_conduction_bottom_eV": 0.42, "tensile_surface_stress_averaged_over_directions_N_per_m": -0.3, "outer_atoms_move_out_from_slab_middle_A": {"Zn": -0.19, "F": 0.03}, "moment_within_spheres_of_topmost_atoms_μB": {"Co": 2.64}, "their_moment_within_spheres_in_the_crystal_μB": {"Co": 2.65}}, "ground_state": {"method": "r²SCAN+U", "program": "dft", "energy_above_hull_meV_per_atom": 34, "magnetic_order": "ferromagnetic", "kind_of_order_is_decided_in_this_method": false}, "notes_on_the_results": {"notes": ["In HSE06 the crystal and the slab may have their open shells in different states, so its band edges are less sure.", "Another cut of this face gives 0.92 J/m².", "The remaining notes are on the crystal's structure and ground state.", "The magnetic order is undecided, since the lowest states are too close to rank with confidence."]}, "run_times": {"this_property": ["The learned potential PET-OMat, first guess at the structure, which DFT may not use (18 atoms): 9 s on 4 vCPUs (AMD EPYC).", "The learned potential PET-OMat, screening and relaxations of candidate slabs, 4 runs: from 77 s (at most 96 atoms, 1 face) to 7.8 min (at most 96 atoms, 11 faces) on 16 vCPUs (AMD EPYC), summing to 14 min.", "r²SCAN+U relaxation in a fixed cell, 11 runs (spin-polarised): from 25 s (18 atoms, 64 k-points, 5 steps) to 4.4 min (108 atoms, 8 k-points, cell with vacuum, 5 steps) on 16 vCPUs (AMD EPYC), summing to 25 min.", "r²SCAN+U single point, 3 runs (18 atoms, spin-polarised): from 26 s (64 k-points) to 45 s (90 k-points) on 4 vCPUs (AMD EPYC), summing to 1.8 min.", "r²SCAN+U single point, 12 runs (spin-polarised, cell with vacuum): from 28 s (72 atoms, 3 k-points) to 3.0 min (126 atoms, 9 k-points) on 16 vCPUs (AMD EPYC), summing to 15 min.", "r²SCAN+U single point with band energies, 4 runs (spin-polarised, cell with vacuum): from 4.5 min (90 atoms, 12 k-points, bands at 29 k-points) to 7.3 min (126 atoms, 9 k-points, bands at 20 k-points) on 16 vCPUs (AMD EPYC), summing to 23 min.", "r²SCAN+U single point with band energies (18 atoms, 48 k-points, bands at 1 k-point, spin-polarised): 12 s on 4 vCPUs (AMD EPYC).", "HSE06 single point (18 atoms, 48 k-points, spin-polarised): 26 s on 16 vCPUs (AMD EPYC).", "HSE06 single point, unfinished (72 atoms, 3 k-points, spin-polarised, cell with vacuum): 5.0 h on 16 vCPUs (AMD EPYC).", "HSE06 single point, 2 runs (54 atoms, 6 k-points, spin-polarised, cell with vacuum): 1.9 to 2.3 h each on 16 vCPUs (AMD EPYC).", "HSE06 single point (90 atoms, 4 k-points, spin-polarised, cell with vacuum): 2.5 h on 32 vCPUs (AMD EPYC).", "Together these used 250 vCPU-hours.", "These runs were for 4 cuts of its faces together."]}}